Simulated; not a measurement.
{"material": "amorphous Al₀.₉Ta₀.₁O₁.₆ on monolayer MoS₂", "family": "amorphous insulators on monolayer channels", "design": {"channel": "MoS2", "host": "Al", "guest": "Ta", "share": 0.1, "nitrogen": 0}, "what": "one cell of amorphous Al₀.₉Ta₀.₁O₁.₆", "formula": "Al41Ta5O74", "method": "Quenched from the melt with the learned potential PET-MAD, which also gave the vibrations, and relaxed with its cell in r²SCAN (our DFT code). The gap with vibrations is from one snapshot, so its difference from the gap at rest is noisy. A gap is at Γ. It passes over one filled level for every 20 anions, and up to as many empty ones that are spread over fewer than ten atoms. The number of empty levels that are passed over is 4 in r²SCAN, 4 in HSE06, and in dielectric-dependent PBE0 3 at rest and 4 in the snapshot. So those four gaps may not all end on the same level. With 3 empty levels passed over in each, and the same filled ones, the gaps would be 4.33, 5.53, 7.21 and 6.81 eV. Our DFT code is version 0.2.0, and VASP is version 6.6.1, in our patched build r10. PET-MAD gives forces in two ways, as the gradient of its energy and by a quicker direct prediction, which needn't agree with it. This cell was quenched with the gradient, and the glasses in the method's own check against measurements with the direct forces. The optical permittivity is from r²SCAN in VASP.", "check_against_measurements": {"summary": "This method failed its check, against 20 barriers for holes by photoemission on MoS₂ and WS₂ of one or more layers. A change of insulator was 1.31 eV off (root mean square), where 0.5 was allowed and predicting no change gives 1.28. The values were 1.0 eV off, and the worst, one each of TiO₂ and ZnO, 2.5 eV. Three changes of channel on silica were 0.95 eV off, against 0.57. Six conduction edges by internal photoemission were from 0.4 eV too low to 1.4 eV too high. These figures are from before hydrogen was tethered to the anions in the melt. The channel's gap, which the barrier for electrons subtracts, is unchecked, as are the density, the permittivity and the bonds.", "properties": {}}, "caveats": ["By our own rule, a cell is partly crystallised if its cations' strongest Bragg peak is over half a perfect crystal's. Glassy ones have 0.15 to 0.4 of it, and some lie between.", "The hybrid's gaps of these glasses can miss those of real films by about 2 eV either way. Silica's is 9.9 eV against a measured 8.9 (Afanas'ev and Stesmans, 2000)."], "quench_ps": 13.8, "partly_crystallised": false, "density_g_cm3": 3.849, "optical_permittivity_zz": 2.936, "gap_ev": {"r2scan": 4.398, "hse06": 5.614, "dielectric_dependent_pbe0": 7.205, "dielectric_dependent_pbe0_with_vibrations": 7.033}, "cations": {"Al": {"anions_around": 4.561, "median_bond_angstrom": 1.809}, "Ta": {"anions_around": 6.0, "median_bond_angstrom": 1.96}}, "largest_force_left_ev_angstrom": 0.025, "structure_from_learned_potential": {"lattice_angstrom": [[11.095, 0.0, 0.0], [0.0, 11.095, 0.0], [0.0, 0.0, 11.095]], "sites_fractional": [["O", 0.6801, 0.5179, 0.6117], ["O", 0.2923, 0.6031, 0.2156], ["O", 0.5978, 0.3569, 0.8312], ["O", 0.5189, 0.2098, 0.0108], ["O", 0.0475, 0.3287, 0.7485], ["O", 0.9812, 0.098, 0.1006], ["O", 0.9539, 0.8821, 0.0458], ["Al", 0.0133, 0.7252, 0.2218], ["O", 0.9896, 0.2774, 0.2458], ["O", 0.4307, 0.1106, 0.2162], ["O", 0.0968, 0.6932, 0.0832], ["O", 0.756, 0.1633, 0.9107], ["O", 0.8964, 0.8169, 0.2846], ["O", 0.7912, 0.1833, 0.4032], ["Al", 0.5579, 0.0528, 0.6533], ["O", 0.44, 0.1696, 0.6382], ["Al", 0.4581, 0.9505, 0.1866], ["Al", 0.0106, 0.4227, 0.3189], ["O", 0.3419, 0.8467, 0.2157], ["Ta", 0.346, 0.5099, 0.6441], ["O", 0.9775, 0.0405, 0.3266], ["Al", 0.5798, 0.838, 0.9368], ["Al", 0.9286, 0.4941, 0.9626], ["Al", 0.0108, 0.0125, 0.9568], ["Al", 0.0704, 0.6459, 0.7498], ["Ta", 0.8025, 0.6201, 0.6524], ["Al", 0.2619, 0.4474, 0.1538], ["O", 0.5154, 0.9476, 0.0359], ["O", 0.3732, 0.2639, 0.4049], ["Al", 0.2891, 0.2155, 0.6846], ["Al", 0.7144, 0.8408, 0.2678], ["Al", 0.2903, 0.8647, 0.8685], ["O", 0.2565, 0.2277, 0.0714], ["O", 0.3799, 0.9848, 0.4022], ["Ta", 0.6829, 0.3025, 0.9687], ["Ta", 0.5269, 0.2569, 0.4834], ["Al", 0.0396, 0.1656, 0.7323], ["O", 0.2076, 0.0404, 0.2454], ["O", 0.2973, 0.5057, 0.4511], ["O", 0.7268, 0.8807, 0.8791], ["Al", 0.9063, 0.9647, 0.1935], ["O", 0.8346, 0.4325, 0.3365], ["Al", 0.7072, 0.6052, 0.0991], ["O", 0.1425, 0.7944, 0.2711], ["O", 0.8062, 0.7957, 0.6507], ["Al", 0.1297, 0.3834, 0.8912], ["O", 0.1814, 0.7099, 0.8503], ["O", 0.4641, 0.8094, 0.8305], ["O", 0.9237, 0.0045, 0.8041], ["Al", 0.0281, 0.0507, 0.4821], ["Al", 0.9339, 0.2521, 0.0993], ["O", 0.5722, 0.0975, 0.4704], ["Al", 0.5436, 0.9391, 0.4307], ["Al", 0.8007, 0.7392, 0.9197], ["O", 0.5226, 0.9054, 0.5918], ["O", 0.9825, 0.5816, 0.2804], ["O", 0.6324, 0.4654, 0.1106], ["O", 0.3264, 0.7427, 0.0049], ["Al", 0.2146, 0.3445, 0.4297], ["O", 0.5541, 0.8727, 0.2824], ["O", 0.9549, 0.5472, 0.6573], ["Al", 0.9419, 0.8716, 0.7033], ["Al", 0.4053, 0.2328, 0.1202], ["O", 0.1646, 0.1888, 0.4003], ["O", 0.0779, 0.146, 0.8948], ["O", 0.6744, 0.2788, 0.5907], ["O", 0.4257, 0.6549, 0.5972], ["Al", 0.0691, 0.4284, 0.6251], ["Al", 0.2426, 0.7467, 0.1442], ["O", 0.0679, 0.7783, 0.6498], ["O", 0.7242, 0.062, 0.6574], ["O", 0.2489, 0.347, 0.598], ["O", 0.0139, 0.3628, 0.0145], ["O", 0.1743, 0.4037, 0.2756], ["Al", 0.1946, 0.8425, 0.5774], ["O", 0.5741, 0.0409, 0.8129], ["O", 0.9512, 0.7579, 0.8412], ["Al", 0.4875, 0.0703, 0.9372], ["O", 0.1759, 0.5508, 0.6611], ["Al", 0.2851, 0.6112, 0.9231], ["O", 0.2941, 0.8608, 0.6985], ["O", 0.1444, 0.9175, 0.929], ["Al", 0.8346, 0.832, 0.4887], ["O", 0.7526, 0.9601, 0.1739], ["O", 0.5088, 0.5742, 0.3318], ["O", 0.7238, 0.6671, 0.2446], ["Ta", 0.3575, 0.6356, 0.3715], ["O", 0.2362, 0.4783, 0.9995], ["Al", 0.2329, 0.1578, 0.9317], ["O", 0.7768, 0.2701, 0.1358], ["O", 0.6511, 0.719, 0.0098], ["Al", 0.4395, 0.7993, 0.6735], ["O", 0.4091, 0.3822, 0.178], ["Al", 0.8305, 0.5912, 0.3375], ["O", 0.8309, 0.669, 0.4732], ["O", 0.2868, 0.7695, 0.4561], ["O", 0.3361, 0.0387, 0.9008], ["O", 0.7046, 0.8846, 0.4263], ["O", 0.9338, 0.9389, 0.5506], ["O", 0.3695, 0.5402, 0.8052], ["O", 0.8566, 0.6191, 0.0329], ["Al", 0.7486, 0.0293, 0.8163], ["Al", 0.2399, 0.9031, 0.3394], ["Al", 0.082, 0.1402, 0.2619], ["Al", 0.5414, 0.4472, 0.2399], ["O", 0.8036, 0.4073, 0.9286], ["Al", 0.7951, 0.1642, 0.5555], ["O", 0.0615, 0.4038, 0.4706], ["O", 0.4785, 0.3989, 0.5983], ["Al", 0.767, 0.2924, 0.2996], ["O", 0.9531, 0.1623, 0.5916], ["O", 0.0475, 0.5286, 0.8661], ["O", 0.154, 0.9514, 0.4738], ["Al", 0.3149, 0.1184, 0.3422], ["Al", 0.6178, 0.3945, 0.6833], ["O", 0.7588, 0.6275, 0.8122], ["O", 0.6037, 0.3326, 0.3369], ["Al", 0.0612, 0.7834, 0.9589], ["O", 0.1743, 0.1107, 0.672], ["O", 0.2629, 0.2832, 0.8345]]}, "structure_after_r2scan": {"lattice_angstrom": [[11.263, 0.283, 0.183], [0.283, 11.153, -0.173], [0.183, -0.173, 10.984]], "sites_fractional": [["O", 0.6818, 0.5143, 0.6179], ["O", 0.3013, 0.5979, 0.1937], ["O", 0.5936, 0.3634, 0.838], ["O", 0.5163, 0.2073, 0.009], ["O", 0.0507, 0.3332, 0.741], ["O", 0.9863, 0.0992, 0.0971], ["O", 0.9492, 0.8895, 0.0422], ["Al", 0.033, 0.72, 0.25], ["O", 0.9989, 0.2765, 0.2431], ["O", 0.4217, 0.1078, 0.2104], ["O", 0.1018, 0.7207, 0.1008], ["O", 0.7486, 0.1607, 0.9096], ["O", 0.9128, 0.8188, 0.299], ["O", 0.7902, 0.1905, 0.4064], ["Al", 0.5607, 0.0546, 0.653], ["O", 0.4457, 0.1764, 0.6407], ["Al", 0.4516, 0.9464, 0.1877], ["Al", 0.0159, 0.4205, 0.3168], ["O", 0.3474, 0.834, 0.2224], ["Ta", 0.3459, 0.5168, 0.6395], ["O", 0.9824, 0.0422, 0.3235], ["Al", 0.5791, 0.8355, 0.9325], ["Al", 0.9179, 0.4869, 0.9543], ["Al", 0.0061, 0.0138, 0.9488], ["Al", 0.0633, 0.6471, 0.755], ["Ta", 0.8021, 0.6154, 0.6495], ["Al", 0.2628, 0.4472, 0.1459], ["O", 0.5085, 0.9453, 0.0352], ["O", 0.3826, 0.2644, 0.4048], ["Al", 0.2939, 0.2235, 0.6793], ["Al", 0.7113, 0.8426, 0.2669], ["Al", 0.2951, 0.8722, 0.8767], ["O", 0.2527, 0.2285, 0.0718], ["O", 0.3799, 0.9883, 0.4026], ["Ta", 0.6792, 0.3044, 0.97], ["Ta", 0.5322, 0.2559, 0.4807], ["Al", 0.0519, 0.1745, 0.7199], ["O", 0.209, 0.0228, 0.2502], ["O", 0.2918, 0.5178, 0.4462], ["O", 0.724, 0.8786, 0.8823], ["Al", 0.9099, 0.9632, 0.1939], ["O", 0.8375, 0.4332, 0.3322], ["Al", 0.7012, 0.6065, 0.099], ["O", 0.1714, 0.7557, 0.3096], ["O", 0.8052, 0.7902, 0.6513], ["Al", 0.1274, 0.3888, 0.8895], ["O", 0.1688, 0.6999, 0.8586], ["O", 0.4676, 0.8128, 0.828], ["O", 0.9145, 0.9944, 0.8072], ["Al", 0.0111, 0.0324, 0.4803], ["Al", 0.9383, 0.2538, 0.0993], ["O", 0.5752, 0.0934, 0.4683], ["Al", 0.5407, 0.9382, 0.4315], ["Al", 0.8017, 0.7387, 0.9235], ["O", 0.5168, 0.91, 0.5927], ["O", 0.9849, 0.5772, 0.2776], ["O", 0.6284, 0.4698, 0.1111], ["O", 0.3242, 0.7453, 0.9952], ["Al", 0.2217, 0.3524, 0.4216], ["O", 0.5554, 0.8787, 0.278], ["O", 0.9589, 0.5519, 0.6545], ["Al", 0.9346, 0.8651, 0.7039], ["Al", 0.3999, 0.2311, 0.1181], ["O", 0.1793, 0.2015, 0.3796], ["O", 0.0754, 0.1408, 0.8814], ["O", 0.671, 0.2765, 0.5966], ["O", 0.4288, 0.6545, 0.6079], ["Al", 0.0791, 0.4333, 0.6228], ["Al", 0.252, 0.7437, 0.1414], ["O", 0.0701, 0.7808, 0.6548], ["O", 0.7246, 0.0601, 0.656], ["O", 0.2517, 0.3532, 0.5927], ["O", 0.0097, 0.3613, 0.0094], ["O", 0.1769, 0.4116, 0.2709], ["Al", 0.1948, 0.8473, 0.5901], ["O", 0.5737, 0.0383, 0.8124], ["O", 0.9494, 0.7555, 0.8455], ["Al", 0.4837, 0.0681, 0.9382], ["O", 0.1757, 0.5548, 0.6628], ["Al", 0.28, 0.6091, 0.9201], ["O", 0.2908, 0.8606, 0.7102], ["O", 0.1432, 0.9173, 0.9303], ["Al", 0.8315, 0.8232, 0.4841], ["O", 0.7589, 0.9604, 0.1854], ["O", 0.4937, 0.5823, 0.3249], ["O", 0.7275, 0.6735, 0.2436], ["Ta", 0.34, 0.6465, 0.3607], ["O", 0.228, 0.4799, 0.9949], ["Al", 0.2253, 0.1581, 0.9292], ["O", 0.7819, 0.2738, 0.1364], ["O", 0.6473, 0.7211, 0.0124], ["Al", 0.4381, 0.8034, 0.672], ["O", 0.4084, 0.3794, 0.1753], ["Al", 0.8317, 0.5897, 0.3291], ["O", 0.8291, 0.662, 0.47], ["O", 0.3068, 0.7827, 0.473], ["O", 0.3343, 0.0381, 0.9049], ["O", 0.6991, 0.8752, 0.4283], ["O", 0.9243, 0.9271, 0.5475], ["O", 0.3677, 0.5328, 0.804], ["O", 0.8494, 0.614, 0.0319], ["Al", 0.7452, 0.0246, 0.8168], ["Al", 0.2482, 0.901, 0.3537], ["Al", 0.0888, 0.137, 0.2594], ["Al", 0.5329, 0.4484, 0.2386], ["O", 0.7999, 0.399, 0.9232], ["Al", 0.7931, 0.1649, 0.5597], ["O", 0.0655, 0.4055, 0.4682], ["O", 0.48, 0.4011, 0.596], ["Al", 0.7669, 0.2978, 0.3014], ["O", 0.9526, 0.152, 0.5923], ["O", 0.0383, 0.5268, 0.8654], ["O", 0.1489, 0.9508, 0.4826], ["Al", 0.3157, 0.1189, 0.3398], ["Al", 0.6121, 0.3986, 0.6873], ["O", 0.7642, 0.628, 0.8133], ["O", 0.6038, 0.3386, 0.335], ["Al", 0.0602, 0.7873, 0.9631], ["O", 0.1884, 0.1192, 0.6606], ["O", 0.2559, 0.2823, 0.8351]]}, "run_times": ["r²SCAN and HSE06 on the channel in our DFT code, 2 runs (3 to 12 atoms): 8 to 30 s each on 16 vCPUs (AMD EPYC, Intel Xeon).", "melt and quench of the film with PET-MAD, 16 runs (142 atoms): 1,902 to 4,614 s each on 4 vCPUs (AMD EPYC).", "relaxation of the sheet on the film with PET-MAD and D3, 16 runs (178 atoms): 431 to 839 s each on 4 vCPUs (AMD EPYC).", "r²SCAN+rVV10 relaxation of the stack in our DFT code, 16 runs (178 atoms): 46 to 203 s each on 16 vCPUs (AMD EPYC, Intel Xeon).", "melt, quench and vibrations of the glass with PET-MAD, on its energy's gradient, 6 runs (120 atoms): 2,343 to 4,882 s each on 4 vCPUs (AMD EPYC, Intel Xeon).", "r²SCAN relaxation of the glass in our DFT code, 6 runs (120 atoms): 90 to 386 s each on 16 vCPUs (AMD EPYC, Intel Xeon).", "levels of the glass in our DFT code, once with HSE06 and twice with dielectric-dependent PBE0, 6 runs (120 atoms): 142 to 368 s each on 16 vCPUs (AMD EPYC)."]}